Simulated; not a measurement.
{"material": "amorphous In₃₈Zn₃₈Al₂₄ oxide", "family": "amorphous oxide semiconductors", "design": {"base": "Zn", "second": "Al", "second_percent": 24, "third": "In", "third_percent": 38, "fourth": null, "fourth_percent": 0}, "nominal_atomic_percent": {"Al": 10.39, "In": 16.45, "O": 56.71, "Zn": 16.45}, "method": "One cell of this glass, which learned potentials quenched from the melt and DFT then relaxed. One cell's values scatter about the glass's. Springs kept the hot anions from pairing. So fast a quench leaves more disorder than a real glass has, and the composition may really crystallise or unmix. VASP then calculated the cells in r²SCAN+rVV10 at one k-point, without spin. A cell counts as relaxed if no force is over 0.15 eV/Å. A learned potential proposes how the ions follow a strain or a field, and directions in which it slides are pinned. That can leave one cell's modulus a fifth too high. The moduli are Voigt's averages, an upper bound. Neighbours are counted within 1.32 times the cation's usual distance to its three nearest anions, and their means are over the cations. The mean bond length averages each kind of bond's median. The formation energy is from the elements' crystals and molecules, whose runs had their own cutoff and k-meshes, with no correction. The electrons' responses are plain r²SCAN's. ε∞ is from our DFT code, by perturbation theory on a 3×3×3 mesh, with the cells as VASP had relaxed them. The ions' part of κ is VASP's, with Born charges from a finite field at one k-point. The spectrum is VASP's, of independent electrons on a 3×3×3 mesh, with the empty bands raised by HSE06's shift. Tauc's line is fitted where α is 30,000 to 200,000 per cm, and no gap is given where it ends well below the cells' lowest transitions. The index is at 633 nm, from our DFT code's ε∞, with that spectrum's dispersion.", "check_against_measurements": {"summary": "Against measurements on dense films and bulk glasses of oxides and oxynitrides, this method's mean error, and its root-mean-square error in a change, were: density 1% low and 5% (45 cases); Young's modulus 18% low and 21% (29 cases); index 1% high and 3% (34 cases); dielectric constant κ 3% low and 37% (76 cases); Tauc gap 13% low and 23% (31 cases, and 1 with no value). Over amorphous materials of all sorts, they were 1% high and 2% for 50 bond lengths, and 1% high and 13% for 53 coordination numbers. No formation energy or thermal conductivity was compared. Those cases had ε∞ from VASP's finite field at one k-point, so the index and κ with our DFT code's ε∞ haven't been compared with measurements.", "properties": {"density": {"bar": "met", "least_change_taken_as_resolved": "12%"}, "Young's modulus": {"bar": "missed, with an error in a change of 21% (23% among films), against a bar of 11% and 64% for predicting no change", "least_change_taken_as_resolved": "26%"}, "refractive index": {"bar": "missed, with an error in a change of 4.1% among films, against a bar of 3.5% and 19% for predicting no change", "least_change_taken_as_resolved": "7%"}, "dielectric constant κ": {"bar": "missed, with an error in a change of 37% (45% among films), against a bar of 15% and 90% for predicting no change", "least_change_taken_as_resolved": "57%"}, "mean bond length": {"bar": "missed, with an error in a change of 2.7% among films, against a bar of 2% and 22% for predicting no change", "least_change_taken_as_resolved": "4%"}, "mean coordination number": {"bar": "missed, with an error in a change of 13% (15% among films), against a bar of 10% and 69% for predicting no change", "least_change_taken_as_resolved": "17%"}}}, "atoms_in_the_cell": {"Al": 10, "In": 16, "O": 55, "Zn": 16}, "density_g_per_cm3": 5.435, "youngs_modulus_gpa": 99.105, "mean_coordination": 4.738, "mean_bond_length_angstrom": 2.017, "formation_energy_ev_per_atom": -2.048, "static_dielectric_constant": 13.04, "refractive_index": 1.992, "bulk_modulus_gpa": 85.375, "shear_modulus_gpa": 37.927, "electronic_dielectric_constant": 3.804, "hse06_gap_between_levels_at_gamma_ev": 2.741, "failures": [], "structure_from_the_learned_potential": {"cubic_cell_side_angstrom": 10.793, "positions_angstrom": {"Al": [[8.493, 10.05, 8.344], [6.265, 6.607, 1.054], [2.688, 7.027, 6.637], [0.145, 5.913, 0.524], [2.875, 8.312, 3.91], [3.279, 5.291, 3.83], [4.597, 0.213, 3.704], [0.174, 2.995, 10.734], [5.104, 4.246, 2.019], [4.026, 1.669, 7.539]], "In": [[2.435, 9.524, 8.328], [1.588, 0.311, 0.01], [0.203, 1.729, 7.757], [5.771, 7.902, 9.186], [8.19, 5.662, 9.207], [1.721, 3.852, 5.71], [8.793, 4.34, 5.887], [10.72, 6.641, 3.865], [2.82, 7.492, 0.228], [7.016, 1.281, 2.433], [9.937, 1.477, 4.723], [7.223, 0.897, 6.302], [5.129, 9.243, 6.302], [5.099, 0.48, 10.568], [5.678, 3.465, 5.12], [8.205, 7.482, 6.471]], "O": [[7.868, 2.634, 5.348], [9.044, 1.981, 2.804], [6.896, 6.779, 7.918], [4.702, 3.967, 0.324], [6.206, 0.412, 4.37], [10.722, 7.125, 1.773], [4.519, 1.914, 9.191], [4.032, 9.504, 4.461], [1.044, 0.228, 8.841], [8.952, 9.547, 9.965], [4.756, 5.822, 2.956], [1.856, 5.547, 7.108], [1.13, 8.502, 4.016], [6.0, 9.406, 10.608], [4.988, 0.154, 1.978], [2.434, 2.261, 6.973], [0.527, 0.338, 5.961], [6.763, 5.015, 1.54], [5.474, 2.101, 6.645], [1.734, 2.382, 0.629], [6.911, 5.241, 4.953], [5.993, 3.064, 3.064], [3.294, 3.97, 2.474], [1.484, 5.304, 4.049], [10.525, 3.119, 6.234], [9.425, 4.916, 3.879], [8.178, 10.165, 2.17], [9.507, 8.825, 7.522], [4.062, 7.913, 7.677], [1.582, 8.392, 6.793], [9.382, 7.93, 4.794], [6.794, 9.917, 7.636], [6.453, 7.864, 2.296], [0.647, 10.618, 1.736], [3.29, 1.275, 4.028], [10.178, 6.301, 9.751], [0.263, 3.463, 9.054], [10.419, 4.301, 0.998], [6.82, 1.612, 0.263], [8.761, 10.627, 5.262], [7.444, 7.073, 10.609], [1.852, 5.666, 0.154], [7.572, 3.715, 9.16], [3.354, 6.954, 4.954], [3.359, 10.1, 10.29], [1.363, 8.454, 9.936], [3.125, 8.33, 2.134], [0.795, 2.568, 3.873], [8.781, 0.996, 8.041], [9.929, 1.607, 10.757], [4.789, 6.932, 0.024], [6.632, 8.267, 5.204], [3.758, 4.235, 5.173], [3.758, 10.725, 7.072], [9.34, 5.738, 7.255]], "Zn": [[9.648, 0.532, 1.539], [7.948, 9.376, 3.989], [8.321, 1.988, 9.757], [10.751, 9.218, 5.865], [4.999, 8.994, 1.653], [2.838, 4.054, 0.453], [0.349, 5.256, 8.254], [2.33, 0.735, 5.563], [2.327, 2.331, 2.744], [7.671, 4.677, 3.133], [5.869, 3.258, 9.865], [10.363, 3.576, 2.784], [7.797, 9.01, 0.62], [10.327, 8.285, 9.341], [5.983, 6.844, 4.051], [0.702, 8.835, 2.126]]}}, "structure_relaxed_by_dft": {"cubic_cell_side_angstrom": 10.72, "positions_angstrom": {"Al": [[8.425, 9.971, 8.322], [6.262, 6.564, 1.049], [2.672, 6.953, 6.579], [0.143, 5.879, 0.515], [2.82, 8.278, 3.876], [3.268, 5.27, 3.769], [4.561, 0.241, 3.687], [0.192, 2.961, 10.656], [5.089, 4.226, 1.97], [3.967, 1.659, 7.515]], "In": [[2.399, 9.424, 8.269], [1.567, 0.258, 0.011], [0.216, 1.713, 7.696], [5.752, 7.894, 9.114], [8.132, 5.611, 9.139], [1.705, 3.795, 5.621], [8.712, 4.299, 5.871], [10.618, 6.593, 3.843], [2.822, 7.46, 0.226], [6.983, 1.282, 2.427], [9.873, 1.453, 4.685], [7.174, 0.878, 6.278], [5.059, 9.184, 6.258], [5.067, 0.489, 10.51], [5.625, 3.435, 5.108], [8.101, 7.41, 6.428]], "O": [[7.78, 2.606, 5.295], [8.988, 2.011, 2.787], [6.794, 6.68, 7.861], [4.693, 4.028, 0.264], [6.168, 0.39, 4.358], [10.597, 7.083, 1.755], [4.442, 1.917, 9.167], [3.93, 9.498, 4.454], [1.048, 0.217, 8.774], [8.926, 9.522, 9.942], [4.74, 5.808, 2.884], [1.833, 5.476, 7.019], [1.079, 8.444, 3.987], [5.998, 9.373, 10.552], [4.943, 0.181, 1.966], [2.394, 2.248, 6.93], [0.528, 0.314, 5.918], [6.764, 4.967, 1.506], [5.43, 2.074, 6.639], [1.749, 2.346, 0.623], [6.862, 5.214, 4.942], [5.968, 3.058, 3.043], [3.295, 3.939, 2.432], [1.471, 5.269, 3.966], [10.431, 3.087, 6.182], [9.367, 4.865, 3.873], [8.138, 10.118, 2.177], [9.406, 8.735, 7.491], [4.007, 7.84, 7.628], [1.537, 8.296, 6.746], [9.266, 7.861, 4.752], [6.716, 9.803, 7.64], [6.472, 7.83, 2.285], [0.692, 10.595, 1.798], [3.315, 1.357, 4.044], [10.112, 6.248, 9.674], [0.287, 3.437, 8.987], [10.357, 4.263, 0.984], [6.778, 1.639, 0.27], [8.705, 10.536, 5.236], [7.432, 7.04, 10.525], [1.849, 5.646, 0.146], [7.533, 3.666, 9.009], [3.338, 6.918, 4.895], [3.358, 9.993, 10.214], [1.317, 8.445, 9.943], [3.112, 8.294, 2.122], [0.822, 2.528, 3.86], [8.702, 0.979, 7.973], [9.891, 1.567, 10.664], [4.788, 6.933, 0.039], [6.544, 8.223, 5.175], [3.738, 4.24, 5.135], [3.711, 10.647, 7.038], [9.277, 5.711, 7.206]], "Zn": [[9.602, 0.54, 1.541], [7.88, 9.284, 3.956], [8.267, 1.963, 9.695], [10.639, 9.143, 5.817], [4.983, 8.933, 1.64], [2.83, 4.024, 0.415], [0.347, 5.228, 8.182], [2.331, 0.68, 5.516], [2.323, 2.283, 2.677], [7.63, 4.552, 3.115], [5.838, 3.248, 9.757], [10.355, 3.58, 2.777], [7.779, 8.936, 0.653], [10.244, 8.214, 9.278], [5.951, 6.788, 4.022], [0.632, 8.789, 2.095]]}}, "run_times": ["r²SCAN response to a field in our DFT code, 4 runs (97 atoms): 23 to 30 s each on one H100."]}